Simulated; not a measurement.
{"material": "Al₃Sc(111) on KCl(001) (rock salt structure)", "family": "metal films on oxides and halides", "design": {"metal": "Al3Sc(111)", "substrate": "KCl(001)"}, "interface": "Al₃Sc(111) on KCl(001) (rock salt structure)", "metal_structure": "L1₂", "model": "A clean film on a clean face, at 0 K. It is strained to a common cell with at least six of its atoms to a layer, and never to a smaller one or a multiple of that, even where the two lattices match, so it usually meets the face at many different sites. The work of adhesion is the work to part them, or twice the metal's surface energy if that is less. The contact angle follows from it by the Young–Dupré equation.", "method": "r²SCAN+rVV10 with PAW at 450 eV, in the DFT code. The learned potential PET-MAD searched for the face's reconstruction and the film's placing, and DFT relaxed the lowest that it found, with the ceramic's lower half held and the film's outer layers rigid. There is no dipole correction. Each material's crystal and surface energy, and an insulator's band edges, were calculated once beforehand, and aren't among this design's timed runs.", "check_against_measurements": {"summary": "The work of adhesion was compared with published wetting, mostly read at second hand (Harding 1970, Ogino 1973, Li 1992, Gladkikh 2015, and others). Nearly all is of liquid drops, whose works were divided by 0.78, the median ratio of the liquids' measured tensions to the calculated surface energies. On 46 pairs, changes were 0.73 J/m² off, against 0.84 for predicting none, but changes of substrate alone were no better than predicting none, and Fe, Co and Ni on silica came out about 1 J/m² too low. So the least change is supported only for a change of metal. A single contact angle, fitted to all pairs, does better, at 0.60. Pairs that reacted in the laboratory were left out, though some are allowed here, such as Ti on MgO. The angle was not scored, and the height and the barrier are unchecked. Three pairs that were found later, on Y₂O₃ and BaTiO₃, were missed by 0.4 to 0.6 J/m², and leave those figures nearly as they are. Only 16 of the listed crystals were compared, so the rest are unchecked, as are films of Sb, Bi and compounds.", "properties": {"work of adhesion": {"bar": "missed, with an error in a change of 0.73 J/m² where at most 0.45 was allowed, and 73% of signs right where 80% were needed", "least_change_taken_as_resolved": "0.8 J/m²"}}, "failed": {"a work of adhesion's change between two substrates": "an error in a change of 0.68 J/m², against a bar of 0.45 and 0.60 for predicting no change"}}, "warnings": ["To fit the cell, the film is strained by over 7% in one direction, far more than a thick film would hold. The work to part is that strained film's, while the metal's surface energy, which sets the contact angle and caps the work of adhesion, is the unstrained one.", "The film is perfectly ordered, and none of its elements is let gather at a face. Its contact angle is only formal."], "work_of_adhesion_J_per_m2": 0.31, "work_to_part_J_per_m2": 0.31, "work_to_part_before_sides_relax_J_per_m2": 0.45, "work_to_part_by_PET_MAD_J_per_m2": 0.13, "given_back_as_sides_relax_J_per_m2": {"film": 0.06, "ceramic": 0.08}, "contact_angle_degrees": 142, "metal_surface_energy_J_per_m2": 1.5, "ceramic_surface_energy_mean_of_both_faces_J_per_m2": 0.21, "first_layer_above_highest_ceramic_atom_angstrom": 2.75, "first_layer_to_nearest_ceramic_atom": {"Al–K": {"least_angstrom": 3.45, "mean_angstrom": 3.92, "film_atoms": 12, "film_atoms_near_the_least": 2, "near_means_within_angstrom": 0.35}, "Al–Cl": {"least_angstrom": 3.53, "mean_angstrom": 3.97, "film_atoms": 12, "film_atoms_near_the_least": 3, "near_means_within_angstrom": 0.35}, "Sc–K": {"least_angstrom": 3.83, "mean_angstrom": 4.06, "film_atoms": 4, "film_atoms_near_the_least": 3, "near_means_within_angstrom": 0.35}, "Sc–Cl": {"least_angstrom": 2.71, "mean_angstrom": 3.62, "film_atoms": 4, "film_atoms_near_the_least": 2, "near_means_within_angstrom": 0.35}}, "in_the_top_angstrom_of_a_cell_of_the_bare_face": "1 Cl and 1 K", "area_angstrom2": 116.6, "film_principal_strains": [0.0808, -0.064], "angle_as_laid_between_film_shortest_in_plane_bond_and_face_shortest_repeat_degrees": 11.3, "k_mesh": [4, 2, 1], "electron_barrier_with_HSE06_edges_eV": 2.64, "ceramic_HSE06_gap_on_its_mesh_eV": 6.6, "barrier_range_over_the_middle_atoms_eV": 0.99, "barrier_definition": "The bulk's HSE06 conduction edge, lined up on the electrostatic potential at the slab's middle atoms, less the slab's r²SCAN+rVV10 Fermi level. The range is the span of those atoms' line-ups. That span is between single sites of a thin, relaxed slab, and isn't the mean's error. In 173 test designs the innermost atoms alone moved the mean by at most about 0.25 eV.", "bulk_HSE06_and_r2SCAN_edges_seconds_on_16_CPUs": 6, "crystals": ["Al₃Sc is indexed in Pm-3m, with a = 4.079 Å, as DFT relaxed it. It started from the Materials Project's entry mp-2121, which PET-MAD relaxed first."], "structure_relaxed_by_PET_MAD": {"cell_angstrom": [[4.409, 4.409, 0.0], [-13.227, 13.227, 0.0], [0.0, 0.0, 27.997]], "elements": ["K", "K", "K", "K", "K", "K", "Cl", "Cl", "Cl", "Cl", "Cl", "Cl", "K", "K", "K", "K", "K", "K", "Cl", "Cl", "Cl", "Cl", "Cl", "Cl", "K", "K", "K", "K", "K", "K", "Cl", "Cl", "Cl", "Cl", "Cl", "Cl", "Al", "Al", "Al", "Al", "Al", "Al", "Al", "Al", "Al", "Al", "Al", "Al", "Sc", "Sc", "Sc", "Sc", "Al", "Al", "Al", "Al", "Al", "Al", "Al", "Al", "Al", "Al", "Al", "Al", "Sc", "Sc", "Sc", "Sc", "Al", "Al", "Al", "Al", "Al", "Al", "Al", "Al", "Al", "Al", "Al", "Al", "Sc", "Sc", "Sc", "Sc", "Al", "Al", "Al", "Al", "Al", "Al", "Al", "Al", "Al", "Al", "Al", "Al", "Sc", "Sc", "Sc", "Sc"], "positions_angstrom": [[-6.612, 11.022, 5.518], [-11.021, 11.022, 5.518], [-2.203, 6.613, 5.518], [-6.612, 6.613, 5.518], [-11.021, 15.431, 5.518], [-2.203, 2.204, 5.518], [-8.818, 8.818, 5.5], [-8.818, 13.227, 5.5], [-4.409, 4.409, 5.5], [-4.409, 8.818, 5.5], [0.0, 0.0, 5.5], [0.0, 4.409, 5.5], [-8.818, 8.818, 8.635], [-8.818, 13.227, 8.635], [-4.409, 4.409, 8.635], [-4.409, 8.818, 8.635], [0.0, 0.0, 8.635], [-0.0, 4.409, 8.635], [-6.613, 11.022, 8.635], [-11.022, 11.022, 8.635], [-2.204, 6.613, 8.635], [-6.613, 6.613, 8.635], [2.204, 2.204, 8.635], [-2.204, 2.204, 8.635], [-6.476, 10.872, 12.014], [-6.714, 15.522, 12.111], [-2.174, 6.573, 11.711], [-2.08, 10.889, 11.877], [2.05, 2.353, 11.835], [2.169, 6.645, 11.716], [-8.71, 8.7, 12.471], [-9.054, 13.457, 12.658], [-4.38, 4.369, 11.622], [-4.356, 8.757, 11.708], [-0.036, 0.031, 11.683], [-0.047, 4.453, 11.728], [-8.635, 21.863, 15.282], [-20.78, 29.599, 15.38], [-15.277, 28.502, 15.403], [-14.158, 22.975, 15.335], [-5.938, 21.137, 15.414], [-18.076, 28.84, 15.496], [-12.569, 27.773, 15.42], [-11.464, 22.254, 15.37], [-7.912, 19.168, 15.412], [-15.617, 31.305, 15.491], [-14.552, 25.795, 15.417], [-9.031, 24.69, 15.369], [-10.727, 19.542, 15.515], [-18.416, 31.642, 15.241], [-17.355, 26.17, 15.158], [-11.85, 25.072, 15.462], [-11.94, 20.756, 17.772], [-6.408, 19.635, 17.742], [-18.543, 27.36, 17.77], [-13.056, 26.281, 17.767], [-9.132, 20.276, 17.751], [-16.882, 32.399, 17.714], [-15.807, 26.874, 17.696], [-10.261, 25.776, 17.743], [-7.053, 22.357, 17.751], [-19.174, 30.108, 17.715], [-13.649, 29.032, 17.698], [-12.552, 23.486, 17.745], [-9.777, 23.001, 17.782], [-8.684, 17.501, 17.81], [-16.402, 29.628, 17.827], [-15.293, 24.108, 17.809], [-9.793, 18.611, 20.142], [-17.509, 30.736, 20.142], [-16.407, 25.225, 20.142], [-10.895, 24.122, 20.142], [-8.14, 23.571, 20.142], [-20.264, 31.287, 20.142], [-14.753, 30.185, 20.142], [-13.651, 24.673, 20.142], [-10.344, 21.367, 20.142], [-18.06, 33.491, 20.142], [-16.958, 27.98, 20.142], [-11.446, 26.878, 20.142], [-7.589, 20.816, 20.142], [-19.713, 28.531, 20.142], [-14.202, 27.429, 20.142], [-13.1, 21.918, 20.142], [-8.691, 21.918, 22.497], [-20.816, 29.633, 22.497], [-15.304, 28.531, 22.497], [-14.202, 23.02, 22.497], [-5.935, 21.367, 22.497], [-18.06, 29.082, 22.497], [-12.549, 27.98, 22.497], [-11.446, 22.469, 22.497], [-8.14, 19.162, 22.497], [-15.856, 31.287, 22.497], [-14.753, 25.776, 22.497], [-9.242, 24.673, 22.497], [-10.895, 19.713, 22.497], [-18.611, 31.838, 22.497], [-17.509, 26.327, 22.497], [-11.998, 25.224, 22.497]]}, "structure_relaxed_by_DFT": {"cell_angstrom": [[4.409, 4.409, 0.0], [-13.227, 13.227, 0.0], [0.0, 0.0, 27.997]], "elements": ["K", "K", "K", "K", "K", "K", "Cl", "Cl", "Cl", "Cl", "Cl", "Cl", "K", "K", "K", "K", "K", "K", "Cl", "Cl", "Cl", "Cl", "Cl", "Cl", "K", "K", "K", "K", "K", "K", "Cl", "Cl", "Cl", "Cl", "Cl", "Cl", "Al", "Al", "Al", "Al", "Al", "Al", "Al", "Al", "Al", "Al", "Al", "Al", "Sc", "Sc", "Sc", "Sc", "Al", "Al", "Al", "Al", "Al", "Al", "Al", "Al", "Al", "Al", "Al", "Al", "Sc", "Sc", "Sc", "Sc", "Al", "Al", "Al", "Al", "Al", "Al", "Al", "Al", "Al", "Al", "Al", "Al", "Sc", "Sc", "Sc", "Sc", "Al", "Al", "Al", "Al", "Al", "Al", "Al", "Al", "Al", "Al", "Al", "Al", "Sc", "Sc", "Sc", "Sc"], "positions_angstrom": [[-6.612, 11.022, 5.518], [-11.021, 11.022, 5.518], [-2.203, 6.613, 5.518], [-6.612, 6.613, 5.518], [-11.021, 15.431, 5.518], [-2.203, 2.204, 5.518], [-8.818, 8.818, 5.5], [-8.818, 13.227, 5.5], [-4.409, 4.409, 5.5], [-4.409, 8.818, 5.5], [0.0, 0.0, 5.5], [0.0, 4.409, 5.5], [-8.818, 8.818, 8.635], [-8.818, 13.227, 8.635], [-4.409, 4.409, 8.635], [-4.409, 8.818, 8.635], [0.0, 0.0, 8.635], [0.0, 4.409, 8.635], [-6.613, 11.022, 8.635], [-11.022, 11.022, 8.635], [-2.204, 6.613, 8.635], [-6.613, 6.613, 8.635], [2.204, 2.204, 8.635], [-2.204, 2.204, 8.635], [-6.527, 10.934, 11.911], [-6.677, 15.491, 12.032], [-2.188, 6.596, 11.72], [-2.084, 10.9, 11.834], [2.067, 2.341, 11.81], [2.188, 6.63, 11.737], [-8.709, 8.707, 12.431], [-9.006, 13.412, 12.62], [-4.373, 4.372, 11.634], [-4.397, 8.805, 11.645], [0.002, -0.004, 11.655], [-0.044, 4.453, 11.695], [-8.641, 21.866, 15.215], [-20.787, 29.604, 15.338], [-15.286, 28.51, 15.358], [-14.162, 22.978, 15.282], [-5.947, 21.119, 15.392], [-18.094, 28.81, 15.513], [-12.598, 27.736, 15.408], [-11.479, 22.231, 15.346], [-7.894, 19.173, 15.392], [-15.586, 31.318, 15.512], [-14.513, 25.821, 15.408], [-9.006, 24.704, 15.346], [-10.716, 19.533, 15.538], [-18.395, 31.62, 15.202], [-17.345, 26.159, 15.132], [-11.836, 25.06, 15.503], [-11.934, 20.751, 17.782], [-6.4, 19.626, 17.735], [-18.536, 27.352, 17.785], [-13.053, 26.278, 17.787], [-9.099, 20.299, 17.746], [-16.855, 32.423, 17.699], [-15.777, 26.897, 17.682], [-10.23, 25.797, 17.747], [-7.073, 22.324, 17.745], [-19.197, 30.081, 17.699], [-13.673, 29.002, 17.682], [-12.572, 23.455, 17.747], [-9.785, 23.011, 17.756], [-8.696, 17.513, 17.794], [-16.412, 29.637, 17.818], [-15.302, 24.117, 17.782], [-9.798, 18.614, 20.132], [-17.513, 30.739, 20.132], [-16.411, 25.228, 20.132], [-10.9, 24.125, 20.132], [-8.144, 23.574, 20.132], [-20.269, 31.29, 20.132], [-14.758, 30.188, 20.132], [-13.655, 24.676, 20.132], [-10.349, 21.37, 20.132], [-18.064, 33.494, 20.132], [-16.962, 27.983, 20.132], [-11.451, 26.881, 20.132], [-7.593, 20.819, 20.132], [-19.718, 28.534, 20.132], [-14.206, 27.432, 20.132], [-13.104, 21.921, 20.132], [-8.695, 21.921, 22.488], [-20.82, 29.636, 22.488], [-15.309, 28.534, 22.488], [-14.206, 23.023, 22.488], [-5.94, 21.37, 22.488], [-18.064, 29.085, 22.488], [-12.553, 27.983, 22.488], [-11.451, 22.472, 22.488], [-8.144, 19.165, 22.488], [-15.86, 31.29, 22.488], [-14.758, 25.779, 22.488], [-9.246, 24.676, 22.488], [-10.9, 19.716, 22.488], [-18.615, 31.841, 22.488], [-17.513, 26.33, 22.488], [-12.002, 25.228, 22.488]]}, "notes_on_the_results": {"warnings": ["The ceramic's top, from which the height is taken, is at its highest Cl, and 0.85 Å above the bare face's. Of the atoms in its outer 1 Å, 2 of 6 Cl have risen by 0.66 to 0.85 Å, 2 of 6 K have risen by 0.16 to 0.28 Å and 3 of 6 Cl have sunk by 0.12 to 0.14 Å. The rest have kept their heights within 0.1 Å."]}, "run_times": ["search of a film's placings with PET-MAD (100 atoms): 83 s on 16 vCPUs (AMD EPYC).", "r²SCAN+rVV10 relaxation of a slab, 5 runs (36 to 100 atoms): 21 to 129 s each on 16 vCPUs (AMD EPYC).", "r²SCAN+rVV10 levels of a slab (100 atoms): 65 s on 16 vCPUs (Intel Xeon)."]}